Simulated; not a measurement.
{"formula": "Ca2Zr3O8", "space_group": "C2/m", "property": "point defect", "of": {"defect": "Nb on Zr's site", "site": ["Zr", "4h", 0, 0.2639, 0.5]}, "method": {"name": "r²SCAN supercell at one k-point, searched from several starting structures in PBEsol, relaxed in VASP, given its energies by single points in our DFT code, corrected for its size, and set against HSE06's band edges", "program": "VASP 6.6.1 for the supercells' structures, with our DFT code for their energies, our DFT code for the band edges and the permittivity, and pydefect 0.10.1 for the correction", "known_error": "Twenty donors' levels were 0.15 eV from measured ones on average, but the seven deeper than 0.1 eV were 0.4 off and the worst 1.4; formation energies were 0.5 eV off for Schottky and Frenkel pairs, nearly all in halides, and a like calculation of neutral oxygen vacancies was 0.8 eV off. All those tests but the oxygen vacancies' had VASP's energies for the supercells, and not our DFT code's. The cells weren't relaxed again in our DFT code, which would usually change the energies only slightly. A capture's relaxation and emission peak are more sensitive to that."}, "notes": ["The remaining notes are on the crystal's structure and ground state.", "The gap in r²SCAN is typically 20 to 30% too narrow, by our tests."], "caution": "Some of these results are doubtful; see the notes after them.", "structure": {"cell": {"a": 11.301, "b": 6.514, "c": 5.422, "beta": 111.2}, "sites": [["Ca", "4i", 0.2799, 0, 0.849], ["Zr", "2a", 0, 0, 0], ["Zr", "4h", 0, 0.2639, 0.5], ["O", "4i", 0.1017, 0, 0.4138], ["O", "4i", 0.3968, 0, 0.5687], ["O", "8j", 0.1109, 0.2185, 0.8974]], "relaxed_in": "r²SCAN", "starting_structure": "a calculated one from the Open Quantum Materials Database"}, "values": {"host_band_gap_eV": 5.39, "stable_charges": [1, 0, -1, -2], "transition_levels": [{"charges": "+1/0", "above_valence_band_eV": 4.39, "below_conduction_band_eV": 1.01}, {"charges": "0/-1", "above_valence_band_eV": 4.84, "below_conduction_band_eV": 0.56}, {"charges": "-1/-2", "above_valence_band_eV": 5.34, "below_conduction_band_eV": 0.05}], "formation_energy_with_fermi_level_at_valence_band_top_eV": {"+1": -3.88, "0": 0.51, "-1": 5.35, "-2": 10.69, "-3": 16.71}, "formation_energy_with_fermi_level_in_mid_gap_eV": -1.18, "growth_for_these_energies": {"favours_the_defect": "most", "chemical_potentials_from_elements_at_0_K_eV": {"Nb": -0.9, "Zr": -3.27}, "in_equilibrium_with": ["the phases into which the crystal would decompose, in its place", "solid Ca₂Zr₇O₁₆ (structure by analogy)", "solid CaZrO₃ from the Materials Project", "solid Ca₂Nb₂O₇ from the Materials Project", "solid CaNb₂O₄ from the Materials Project"]}, "unpaired_electrons": {"+1": 0, "0": 1, "-1": 2, "-2": null}, "capture_of_a_carrier": {"charge_before": 0, "captures": "hole", "zero_phonon_line_eV": 4.39, "relaxation_energy_eV": 1.18, "mean_phonon_energy_meV": 71, "huang_rhys_factor": 16.7, "classical_barrier_to_nonradiative_capture_eV": 2.17, "emission_peak_if_radiative_eV": 3.21, "emission_width_at_300_K_eV": 0.73}}, "ground_state": {"method": "r²SCAN", "program": "our DFT code", "energy_above_hull_meV_per_atom": 59, "magnetic_order": "none"}, "notes_on_the_results": {"notes": ["Charges from +1 to −3 were calculated, in a supercell of 65 atoms whose images lie 9.7 Å apart. There, at one mean-value k-point, away from Γ, VASP relaxed 21 defect structures with PBEsol, and then, with r²SCAN, the best at each charge that the defect held. A relaxation stops, often at its first step in the second functional, once it is predicted to gain under 4 meV more in the first or 8 meV in the second, and that gain is counted. One that runs out of steps may have up to 50 meV left. The size correction (after Kumagai and Oba) uses a static permittivity of 10.7 to 19.2 by axis. Of two sites it is on the one that is lowest at a charge of +1, by 0.10 eV in PBEsol. Its other charges were started only there, and on another site its levels may differ.", "Aligned by the mean electrostatic potential, HSE06's valence-band top lies 0.72 eV below r²SCAN's, and its conduction-band bottom 0.36 eV above r²SCAN's, whose gap is 4.32 eV with the supercell's settings. Unless it is said below, a deep level stays put while those edges move, so its depth changes by that edge's shift.", "The formation energies and levels are from single points in our DFT code with r²SCAN, at the same k-point, on the structures that VASP relaxed: the perfect cell's and the defect's at charges of +1, 0, −1, −2 and −3. The elements' energies are our DFT code's too, as the chemical potentials are. The structures, the spins, the orbitals that decide which states count and the relaxation that follows a capture are VASP's. So are r²SCAN's own gap and band edges above, and the energy by which the perfect crystal traps a carrier, which therefore compares only roughly with the energies here.", "At a charge of +1, it has 6 O at 1.94 to 2.15 Å, where Zr had 6 O at 2.04 to 2.21 Å. At a charge of 0, with one unpaired electron and 79% of the atoms' spin on one Nb, it has 6 O at 2.01 to 2.26 Å, where Zr had 6 O at 2.04 to 2.21 Å. At a charge of −1, with two unpaired electrons and 79% of the atoms' spin on one Nb, it has 6 O at 2.08 to 2.28 Å, where Zr had 6 O at 2.04 to 2.21 Å. At a charge of −2, with three unpaired electrons and 76% of the atoms' spin on one Nb, it has 6 O at 2.20 to 2.28 Å, where Zr had 6 O at 2.04 to 2.21 Å.", "These energies put the crystal 59 meV per atom above its competing phases of other formulas, so it is taken as level with them, which narrows the chemical potentials' range or fixes them.", "At a charge of 0 the defect can capture a hole from the valence-band top, which frees 4.39 eV. The atoms then move, by 1.4 amu^½ Å in mass-weighted distance, and give 1.18 eV to phonons, so the emission peaks at 3.21 eV. Of that relaxation, 0.42 eV is the correction for the cell's size, mostly for the ions' polarisation beyond it. The motion and its forces are only those within the cell. By the forces that set off that motion, the phonons' mean energy is 71 meV, and so the Huang–Rhys factor is 17. That makes the band 0.68 eV wide at half its height in the cold, and 0.73 eV at 300 K. The two states' parabolas cross 2.2 eV up, which is the classical barrier to capture without light. Any error in HSE06's gap passes into these energies. Stiff modes rule the phonons' mean energy, so the Huang–Rhys factor is a lower bound. This isn't the light of a transition within Nb's own d or f shells, which wasn't calculated. The hole is taken from its band's edge, though by this method it first traps itself in this crystal, by 0.78 eV, which would lower the zero-phonon line by as much. In our tests in GaN, this method's emission peaks were 0.15 to 0.9 eV too low.", "Where Nb has a partly filled d or f shell, its levels are less sure, since r²SCAN misplaces such a shell. The spin isn't settled, since with one unpaired electron the charge of −2 lies only about 0.11 eV higher than with three. That near the conduction-band bottom, and at so high a charge, (−1/−2) may not lie in the gap at all, given the error of the correction for the cell's size.", "O₂ is taken as no richer than at 1000 K and 1 bar, and all else is at 0 K. With the Fermi level less than 3.88 eV above the valence-band top, or less than 0.05 eV below the conduction-band bottom, its energy is below zero, so it would form until it had pushed the Fermi level back. No growth is in equilibrium with so unstable a crystal. Its own atoms' chemical potentials are on average 0.06 eV higher than those that are used, and one element's may be many times that, which would shift the formation energies, but not the levels.", "At a charge of −3, where it isn't stable, the last carriers may be the band's own, which only so small a cell holds near the defect. The level (−1/−2) lies inside r²SCAN's own conduction band, and would leave the gap if it moved with that edge to HSE06's. By this method, the last electron at a charge of −2 is bound hardly more deeply, if at all, than one that traps itself in the perfect crystal, which gains 0.31 eV with its self-interaction avoided. So it may belong or pass to the host, and that charge may not be stable. Each charge's spin was chosen at a k-point that splits degenerate levels, and in PBEsol unless another came close there, so a higher one may be the true one. Only the nearest neighbours are listed, so longer bonds may be left out. HSE06 often makes so wide a gap too narrow, by a few tenths of an eV or, in the widest, by over 2 eV, so levels may lie further from one edge or both than is given, and one just inside the true gap may be missed. The edges' error also passes into the formation energies of charged states, and of those with a shallow or localised carrier.", "The remaining notes are on the crystal's structure and ground state.", "Learned potentials relaxed some other structures of this formula and put them higher, and DFT didn't calculate them, so one may still be lower."]}, "run_times": {"this_property": ["Our DFT code, r²SCAN single point, 7 runs: from 6 s (13 atoms, 60 k-points) to 27 s (65 atoms, 1 k-point, charged cell) on 4 vCPUs (Intel Xeon), summing to 2.4 min.", "Our DFT code, HSE06 single point with band energies (13 atoms, 30 k-points, bands at 6 k-points): 40 s on 16 vCPUs (AMD EPYC).", "Our DFT code, r²SCAN single point with band energies (13 atoms, 135 k-points, bands at 4 k-points): 13 s on 4 vCPUs (Intel Xeon 6975P-C).", "Our DFT code, r²SCAN DFPT Γ-point phonons, permittivity and Born charges with their ground state (13 atoms, 60 k-points, further k-points of its own for the field's response): 16 s on 16 vCPUs (AMD EPYC).", "pydefect, finite-size charge corrections, 26 runs: 1 to 3 s each on 4 vCPUs (AMD EPYC), summing to 60 s.", "Its runs, timed or not, include those on the perfect crystal, and any on an element, but not those behind its hull of competing phases."]}}